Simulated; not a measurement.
{"series": "Ions by the loss of Et from GeEt2Clₙ, in the gas", "what_changes": "the number of Cl ligands, n", "about": "These values are gathered from the members' own records, and the series may have further members that aren't given here. A pair of members is compared in the methods that have both. The methods disagree on it if two put it in opposite orders, each by more than any stated margin, and it's otherwise too close to tell if one is within that margin. Signs are counted likewise. A percentage is null where the mean size is within the margin. Agreement between methods doesn't show that they're right.", "quantities": [{"quantity": "the threshold at 0 K of dissociative attachment, with the electron on what is lost, in eV", "methods_and_checks": ["A threshold is the least energy that an electron has to bring for the parts at rest, with no barrier or resonance calculated, and a negative one means that the step gives out energy. Single points in PySCF, in a triple-zeta basis with diffuse functions (quadruple zeta for CCSD(T)), on ωB97X-D3(BJ) structures, with a shared spin–orbit shift and, unless the value is vertical, zero-point energy. A member may never have been made. Each ion has the lowest form that any start reached. Other isomers weren't searched for, and may lie lower. Thresholds of attachment aren't checked against measurements."], "members": [{"member": "e⁻ + GeEt2 → GeEt + C2H5⁻", "ωB97M-V": 2.78, "PBE0-D3(BJ)": 2.85, "r²SCAN-D4": 2.77, "B2GP-PLYP-D3(BJ)": 2.86, "CCSD(T)": 2.81}, {"member": "e⁻ + GeEt2Cl2 → GeEtCl2 + C2H5⁻", "ωB97M-V": 3.45, "PBE0-D3(BJ)": 3.48, "r²SCAN-D4": 3.33, "B2GP-PLYP-D3(BJ)": 3.55, "CCSD(T)": 3.54}], "agreement": {"margin": 0.05, "all methods": {"on_each_member's_sign": {"agree": 2, "disagree": 0}, "on_each_pair's_order": {"agree": 1, "disagree": 0}}, "PBE0-D3(BJ) against ωB97M-V": {"on_each_member's_sign": {"agree": 2, "disagree": 0}, "on_each_pair's_order": {"agree": 1, "disagree": 0}, "mean_difference": 0.05, "mean_absolute_difference_as_percent_of_the_mean_size": 1.6, "mean_absolute_difference_in_changes_between_members_as_percent_of_their_mean_size": 6.0}, "r²SCAN-D4 against ωB97M-V": {"on_each_member's_sign": {"agree": 2, "disagree": 0}, "on_each_pair's_order": {"agree": 1, "disagree": 0}, "mean_difference": -0.065, "mean_absolute_difference_as_percent_of_the_mean_size": 2.1, "mean_absolute_difference_in_changes_between_members_as_percent_of_their_mean_size": 16.4}, "B2GP-PLYP-D3(BJ) against ωB97M-V": {"on_each_member's_sign": {"agree": 2, "disagree": 0}, "on_each_pair's_order": {"agree": 1, "disagree": 0}, "mean_difference": 0.09, "mean_absolute_difference_as_percent_of_the_mean_size": 2.9, "mean_absolute_difference_in_changes_between_members_as_percent_of_their_mean_size": 3.0}, "CCSD(T) against ωB97M-V": {"on_each_member's_sign": {"agree": 2, "disagree": 0}, "on_each_pair's_order": {"agree": 1, "disagree": 0}, "mean_difference": 0.06, "mean_absolute_difference_as_percent_of_the_mean_size": 1.9, "mean_absolute_difference_in_changes_between_members_as_percent_of_their_mean_size": 9.0}}}, {"quantity": "the threshold at 0 K of dissociative ionisation, in eV", "methods_and_checks": ["A threshold is the least energy that an electron has to bring for the parts at rest, with no barrier or resonance calculated, and a negative one means that the step gives out energy. Single points in PySCF, in a triple-zeta basis with diffuse functions (quadruple zeta for CCSD(T)), on ωB97X-D3(BJ) structures, with a shared spin–orbit shift and, unless the value is vertical, zero-point energy. A member may never have been made. Each ion has the lowest form that any start reached. Other isomers weren't searched for, and may lie lower. The check that follows covers only the members that are marked as within it. On 16 measured thresholds of dissociative ionisation (of halomethanes, three hydrides and three carbonyls), ωB97M-V is off by a mean of 0.25 eV (2.1%), which passes the limit of 3% that was set beforehand, as do its trends."], "members": [{"member": "e⁻ + GeEt2 → GeEt⁺ + C2H5 + 2 e⁻", "ωB97M-V": 9.28, "PBE0-D3(BJ)": 9.28, "r²SCAN-D4": 9.22, "B2GP-PLYP-D3(BJ)": 9.34, "CCSD(T)": 9.46}, {"member": "e⁻ + GeEt2Cl2 → GeEtCl2⁺ + C2H5 + 2 e⁻", "ωB97M-V": 10.73, "PBE0-D3(BJ)": 10.62, "r²SCAN-D4": 10.49, "B2GP-PLYP-D3(BJ)": 10.71, "CCSD(T)": 10.84}], "agreement": {"margin": 0.05, "all methods": {"on_each_member's_sign": {"agree": 2, "disagree": 0}, "on_each_pair's_order": {"agree": 1, "disagree": 0}}, "PBE0-D3(BJ) against ωB97M-V": {"on_each_member's_sign": {"agree": 2, "disagree": 0}, "on_each_pair's_order": {"agree": 1, "disagree": 0}, "mean_difference": -0.055, "mean_absolute_difference_as_percent_of_the_mean_size": 0.5, "mean_absolute_difference_in_changes_between_members_as_percent_of_their_mean_size": 7.6}, "r²SCAN-D4 against ωB97M-V": {"on_each_member's_sign": {"agree": 2, "disagree": 0}, "on_each_pair's_order": {"agree": 1, "disagree": 0}, "mean_difference": -0.15, "mean_absolute_difference_as_percent_of_the_mean_size": 1.5, "mean_absolute_difference_in_changes_between_members_as_percent_of_their_mean_size": 12.4}, "B2GP-PLYP-D3(BJ) against ωB97M-V": {"on_each_member's_sign": {"agree": 2, "disagree": 0}, "on_each_pair's_order": {"agree": 1, "disagree": 0}, "mean_difference": 0.02, "mean_absolute_difference_as_percent_of_the_mean_size": 0.4, "mean_absolute_difference_in_changes_between_members_as_percent_of_their_mean_size": 5.5}, "CCSD(T) against ωB97M-V": {"on_each_member's_sign": {"agree": 2, "disagree": 0}, "on_each_pair's_order": {"agree": 1, "disagree": 0}, "mean_difference": 0.145, "mean_absolute_difference_as_percent_of_the_mean_size": 1.4, "mean_absolute_difference_in_changes_between_members_as_percent_of_their_mean_size": 4.8}}}, {"quantity": "the threshold at 0 K of dissociative attachment, with the electron on what remains, in eV", "methods_and_checks": ["A threshold is the least energy that an electron has to bring for the parts at rest, with no barrier or resonance calculated, and a negative one means that the step gives out energy. Single points in PySCF, in a triple-zeta basis with diffuse functions (quadruple zeta for CCSD(T)), on ωB97X-D3(BJ) structures, with a shared spin–orbit shift and, unless the value is vertical, zero-point energy. A member may never have been made. Each ion has the lowest form that any start reached. Other isomers weren't searched for, and may lie lower. Thresholds of attachment aren't checked against measurements."], "members": [{"member": "e⁻ + GeEt2 → GeEt⁻ + C2H5", "ωB97M-V": 1.78, "PBE0-D3(BJ)": 1.56, "r²SCAN-D4": 1.3, "B2GP-PLYP-D3(BJ)": 1.72, "CCSD(T)": 1.7}, {"member": "e⁻ + GeEt2Cl2 → GeEtCl2⁻ + C2H5", "ωB97M-V": 0.33, "PBE0-D3(BJ)": 0.36, "r²SCAN-D4": 0.19, "B2GP-PLYP-D3(BJ)": 0.41, "CCSD(T)": 0.44}], "agreement": {"margin": 0.05, "all methods": {"on_each_member's_sign": {"agree": 2, "disagree": 0}, "on_each_pair's_order": {"agree": 1, "disagree": 0}}, "PBE0-D3(BJ) against ωB97M-V": {"on_each_member's_sign": {"agree": 2, "disagree": 0}, "on_each_pair's_order": {"agree": 1, "disagree": 0}, "mean_difference": -0.095, "mean_absolute_difference_as_percent_of_the_mean_size": 11.8, "mean_absolute_difference_in_changes_between_members_as_percent_of_their_mean_size": 17.2}, "r²SCAN-D4 against ωB97M-V": {"on_each_member's_sign": {"agree": 2, "disagree": 0}, "on_each_pair's_order": {"agree": 1, "disagree": 0}, "mean_difference": -0.31, "mean_absolute_difference_as_percent_of_the_mean_size": 29.4, "mean_absolute_difference_in_changes_between_members_as_percent_of_their_mean_size": 23.4}, "B2GP-PLYP-D3(BJ) against ωB97M-V": {"on_each_member's_sign": {"agree": 2, "disagree": 0}, "on_each_pair's_order": {"agree": 1, "disagree": 0}, "mean_difference": 0.01, "mean_absolute_difference_as_percent_of_the_mean_size": 6.6, "mean_absolute_difference_in_changes_between_members_as_percent_of_their_mean_size": 9.7}, "CCSD(T) against ωB97M-V": {"on_each_member's_sign": {"agree": 2, "disagree": 0}, "on_each_pair's_order": {"agree": 1, "disagree": 0}, "mean_difference": 0.015, "mean_absolute_difference_as_percent_of_the_mean_size": 9.0, "mean_absolute_difference_in_changes_between_members_as_percent_of_their_mean_size": 13.1}}}]}